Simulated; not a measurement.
{"formula": "K2CoF5", "space_group": "Pmmm", "property": "refractive index and optical absorption", "method": {"name": "r²SCAN+U by independent particles, moved to HSE06's gap, without excitons, local fields, phonons or spin–orbit coupling", "program": "dft", "known_error": "We have no test on magnets, and in our tests on 54 other crystals with direct gaps over 1.2 eV, it missed the refractive index measured below the gap by 3% on average."}, "notes": ["In a magnet one shift for all transitions is crude, and those within an ion's own shell, which colour many such crystals, are missing.", "The onsets share the error of HSE06's gap. In our tests on 44 magnetic insulators of 3d metals, HSE06 missed the measured gap, mostly an edge of absorption, by 0.7 eV on average, and was usually too wide.", "The remaining notes are on the crystal's structure and ground state.", "In our tests on five chlorides and bromides, the gap in r²SCAN with a U was up to 1.5 eV too narrow. We have tested no fluoride, whose gap may be several eV too narrow.", "r²SCAN+U can choose the wrong magnetic order, or give one to a crystal that really has none.", "With a U, an order of the d orbitals can distort a crystal far more than it really does."], "values": {"refractive_index_at_long_wavelengths": 1.45, "electronic_permittivity": 2.11, "refractive_index_at_589_nm": 1.47, "refractive_index_at_589_nm_by_polarisation": {"along a": 1.45, "along b": 1.48, "along c": 1.48}, "birefringence_at_long_wavelengths": 0.029, "birefringence_at_589_nm": 0.033, "abbe_number": 35, "onset_of_direct_absorption_at_1_per_μm_eV": 4.79, "onset_above_band_gap_eV": 0.73, "onset_of_direct_absorption_at_10_per_μm_eV": 4.83, "direct_absorption_at_589_nm_per_μm": 0, "efficiency_of_an_ideal_solar_cell_0.5_μm_thick_by_direct_absorption_percent": 0.0}, "structure": {"cell": {"a": 3.887, "b": 5.837, "c": 5.928}, "sites": [["K", "1a", 0, 0, 0], ["K", "1g", 0, 0.5, 0.5], ["Co", "1d", 0.5, 0, 0.5], ["F", "1c", 0, 0, 0.5], ["F", "4v", 0.5, 0.2252, 0.2717]], "relaxed_in": "r²SCAN+U (U = 2.3 eV on Co)", "starting_structure": "a calculated one, made by putting other elements into a structure from the Materials Project or the Crystallography Open Database and relaxing it with the learned potential PET-OMat"}, "ground_state": {"method": "r²SCAN+U", "program": "dft", "energy_above_hull_meV_per_atom": 27, "magnetic_order": "antiferromagnetic"}, "notes_on_the_results": {"notes": ["Every transition is moved up by 1.66 eV, which makes the least direct gap 4.06 eV, as in HSE06. That is also its band gap.", "The transition across r²SCAN+U's least direct gap is forbidden or nearly so: its Kane energy 2|p|²/m is under 0.01 eV. The first transition at that point whose mean Kane energy is 1 eV or more lies 2.89 eV higher.", "Direct absorption that is under 1 per μm, but can still matter in a thick piece, begins at the least direct gap of 4.06 eV.", "The polarisations' onsets lie close together: their spread, from where one reaches 1 per μm to where all do, is 0.08 eV.", "Up to 11 eV, the mean ε₂, smoothed by 0.1 eV, has 7 peaks, of which the lowest in energy and the most prominent are 0.60 at 4.9 eV, 1.5 at 5.3 eV, 1.4 at 6.7 eV and 1.8 at 7.5 eV.", "The remaining notes are on the crystal's structure and ground state.", "The crystal's structure is within 0.1 Å of space group P4/mmm.", "The crystal's relaxation began in space group P4/mmm with 8 atoms in the primitive cell, and didn't keep that symmetry.", "The crystal lies 27 meV per atom above another structure of this formula, one built by analogy with a form of K₂FeF₅, in space group C2/m."]}, "run_times": {"this_property": ["HSE06 single point with band energies (16 atoms, 3×3×3 k-mesh, bands at 7 k-points, spin-polarised): 54 s on 16 vCPUs (Intel Xeon).", "r²SCAN+U single point with independent-particle optics (16 atoms, 192 k-points, 48-point k-mesh for the optics, 135 bands, k·p interpolation between the k-points, spin-polarised): 47 s on 16 vCPUs (Intel Xeon).", "r²SCAN+U single point with independent-particle optics (16 atoms, 192 k-points, 1 k-point for the optics, 35 empty bands, spin-polarised): 22 s on 16 vCPUs (Intel Xeon).", "Together these used 33 vCPU-minutes."]}}